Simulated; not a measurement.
{"formula": "GdMgAg", "space_group": "P-62m", "property": "Mössbauer parameters", "of": {"nucleus": "155Gd"}, "method": {"name": "r²SCAN", "program": "dft", "known_error": "In our tests its isomer shifts missed 17 measured ones by 0.02 mm/s on average, of a range of 0.7."}, "notes": ["The parameters are for atoms at rest. Velocities are for the γ ray of 86.5 keV. The coupling is eQVzz, for the ground level's tabulated quadrupole moment Q of +1270 mb (Stone, IAEA, INDC(NDS)-0833, 2021).", "The isomer shift is against a source in SmPd₃, from the density at the nucleus by a straight line that is fitted to the measured shifts of 17 sites. Thirteen of those sites are in closely related silicides, and none is in an oxide. In our tests on three metals, Vzz was 0.4 to 1.6 times the measured one.", "Spin–orbit coupling is left out, which can move the gradients at and beside Gd. In our tests it moved some heavy elements' by next to nothing, and Bi's in Bi₂Se₃ by over half.", "The gradients are those of the magnetic state, whose order, uneven filling of the orbitals or slight distortion can give a site a gradient or an asymmetry that the structure's symmetry forbids.", "A range runs over a site's atoms, which the magnetic state makes differ.", "The remaining notes are on the crystal's structure and ground state.", "r²SCAN can choose the wrong magnetic order in a metal."], "caution": "The crystal's structure or ground state is in some doubt; see the notes after the results.", "structure": {"cell": {"a": 7.59, "c": 4.317}, "sites": [["Gd", "3f", 0.4153, 0, 0], ["Mg", "3g", 0.7588, 0, 0.5], ["Ag", "1a", 0, 0, 0], ["Ag", "2d", "1/3", "2/3", 0.5]], "relaxed_in": "r²SCAN", "starting_structure": "a calculated one from the Open Quantum Materials Database"}, "values": {"sites": {"Gd": {"isomer_shift_mm_per_s": 0.29, "quadrupole_coupling_mm_per_s": {"from": 1.6, "to": 2.18}, "Vzz_1e21_V_per_m2": {"from": 3.63, "to": 4.95}, "asymmetry": {"from": 0.07, "to": 0.33}, "Vzz_axis": "at right angles to c (towards a neighbouring Ag)"}}}, "ground_state": {"method": "r²SCAN", "program": "dft", "energy_above_hull_meV_per_atom": 0, "magnetic_order": "antiferromagnetic", "kind_of_order_is_decided_in_this_method": false}, "notes_on_the_results": {"notes": ["No hyperfine field is given, since in our tests at Eu and Gd its contact part was 3 to 8 times the whole measured field.", "The remaining notes are on the crystal's structure and ground state.", "The magnetic order is undecided, since the lowest states are too close to rank with confidence.", "In its magnetic order, a distortion strains the crystal by up to 0.6% and shifts atoms by up to 0.02 Å, which is averaged out in the structure that is given."]}, "run_times": {"this_property": ["r²SCAN single point with electric field gradients, 2 runs (18 atoms, spin-polarised): 2.3 min (245 k-points) and 3.1 min (480 k-points) on 16 vCPUs (AMD EPYC)."]}}